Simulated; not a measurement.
{"formula": "Mg2Ir2Ga", "space_group": "P4/mbm", "property": "electric field gradients and quadrupole couplings", "method": {"name": "r²SCAN", "program": "dft", "known_error": "These runs use's own PAW data, which differ from the ground state's."}, "notes": ["The gradients are for atoms at rest. Vzz is the tensor's principal value of largest size. A coupling is the size of eQVzz/h, for the isotope's tabulated quadrupole moment Q (Stone, IAEA, INDC(NDS)-0833, 2021).", "Spin–orbit coupling is left out, which can move the gradients at and beside Ir. In our tests it moved some heavy elements' by next to nothing, and Bi's in Bi₂Se₃ by over half."], "caution": "Some of these results are doubtful; see the notes after them.", "structure": {"cell": {"a": 6.329, "c": 4.18}, "sites": [["Mg", "4g", 0.1647, 0.6647, 0], ["Ir", "4h", 0.36, 0.86, 0.5], ["Ga", "2b", 0, 0, 0.5]], "relaxed_in": "r²SCAN", "starting_structure": "a calculated one from the Open Quantum Materials Database"}, "values": {"sites": {"Mg": {"Vzz_1e21_V_per_m2": 2.63, "asymmetry": 0.57, "isotope": "25Mg", "quadrupole_coupling_size_MHz": 12.6, "highest_NQR_line_MHz": 3.59}, "Ir": {"Vzz_1e21_V_per_m2": -7.45, "asymmetry": 0.69, "Vzz_axis": "at right angles to c", "isotope": "191Ir", "quadrupole_coupling_size_MHz": 147, "highest_NQR_line_MHz": 79.1}, "Ga": {"Vzz_1e21_V_per_m2": 18.7, "asymmetry": 0.0, "isotope": "69Ga", "quadrupole_coupling_size_MHz": 77.3, "highest_NQR_line_MHz": 38.7}}}, "ground_state": {"method": "r²SCAN", "program": "dft", "energy_above_hull_meV_per_atom": 0, "magnetic_order": "none"}, "notes_on_the_results": {"notes": ["By Löwdin's projections in the DFT code, Ir's d orbitals hold 8.42 electrons, and dxy + dx²−y² − (dxz + dyz)/2 − dz² is +0.07, with z along the axis of Vzz. These counts move charge from anions to cations, so they compare only between sites with like neighbours, and to about 0.03 electron. A positive imbalance makes Vzz more positive, but uneven p orbitals, which aren't counted, often outweigh it.", "The gradient at Ir is less sure than the known error says.", "At Mg and Ga, a coarser mesh of k-points may change the gradient by up to a quarter, or by 0.04 × 10²¹ V/m² where it is small."]}, "run_times": {"this_property": ["r²SCAN single point with electric field gradients (10 atoms, 2,268 k-points): 55 s on 4 vCPUs (Intel Xeon).", "r²SCAN single point with electric field gradients on a coarser k-mesh as a check (10 atoms, 1,078 k-points): 74 s on 4 vCPUs (Intel Xeon).", "r²SCAN single point (10 atoms, 512 k-points): 40 s on 4 vCPUs (AMD EPYC).", "Together these used 11 vCPU-minutes."]}}